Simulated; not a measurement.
{"formula": "KMnPuSe3", "space_group": "Cmcm", "property": "magnetic ground state among collinear orders", "method": {"name": "r²SCAN+rVV10", "program": "dft", "known_error": "On compounds of Ce, Yb and the actinides in our tests, it told rightly whether a magnet has a net moment or is an antiferromagnet in 29 of 41, and gave moments to 30 of 43 that have no magnetic order."}, "notes": ["The moments are spins alone, and a site's is that within a sphere whose radius is about 0.4 of its atom's shortest bond.", "A label such as Se1 counts that element's sites, in the structure's order.", "The values with spin–orbit coupling rest on a further run, with no atom moved and the spins started along c. All the others leave it out. A small change in an actinide's spin doesn't show that the coupling matters little.", "A partly filled 5f shell has several states in r²SCAN, and a calculation can end in one that is up to 0.1 eV per atom above the lowest, with another gap and another ranking of the magnetic orders.", "The moments on plutonium are the spins alone, without the orbital moment, which opposes the spin and is usually as large or larger. The real moments on plutonium, and their order, may be quite different, or they may vanish. With five 5f electrons plutonium's real moment is about 1 μB at most, and with six it is zero, so a larger spin here doesn't mean a larger real moment.", "The fillings of the 5f orbitals in these states weren't compared, so some of the difference between them may not be a coupling of the spins.", "r²SCAN puts the filled 5f levels of plutonium too high and the empty ones too low, so the real gap may be much wider than r²SCAN's.", "With spin–orbit coupling a gap in r²SCAN+rVV10 is usually too narrow, so it needn't be nearer the real one than the gap without."], "caution": "Some of these results are doubtful; see the notes after them.", "values": {"magnetic_order": "antiferromagnetic", "kind_of_order_is_decided_in_this_method": true, "net_moment_μB_per_formula_unit": 0.0, "site_moments_μB": {"Mn": [4.11, -4.11], "Pu": [4.82, -4.82], "Se1": [0.04, -0.04]}, "with_spin_orbit": {"sizes_of_spin_moments_μB": {"Mn": 4.11, "Pu": 4.64}}, "without_it_on_the_same_k_points": {"sizes_of_spin_moments_μB": {"Mn": 4.11, "Pu": 4.82}}, "list_of_orders": [{"order": "the ground state's order (spins opposed in half of the Mn–Pu pairs at 3.57 Å, all of the Mn–Mn pairs at 4.25 Å, none of the Pu–Pu pairs at 5.65 Å, all of the Mn–Pu pairs at 7.18 Å and half of the Mn–Mn pairs at 7.44 Å)", "energy_meV_per_magnetic_atom": -30}, {"order": "spins opposed in half of the Mn–Pu pairs at 3.57 Å, all of the Mn–Mn pairs at 4.25 Å, none of the Pu–Pu pairs at 5.65 Å, none of the Mn–Pu pairs at 7.18 Å and half of the Mn–Mn pairs at 7.44 Å", "energy_meV_per_magnetic_atom": -29}, {"order": "spins opposed in half of the Mn–Pu pairs at 3.57 Å, all of the Mn–Mn pairs at 4.25 Å, all of the Pu–Pu pairs at 5.65 Å, half of the Mn–Pu pairs at 7.18 Å and half of the Mn–Mn pairs at 7.44 Å", "energy_meV_per_magnetic_atom": -25}, {"order": "Mn opposed to Pu (spins opposed in all of the Mn–Pu pairs at 3.57 Å, none of the Mn–Mn pairs at 4.25 Å, none of the Pu–Pu pairs at 5.65 Å, all of the Mn–Pu pairs at 7.18 Å and none of the Mn–Mn pairs at 7.44 Å)", "energy_meV_per_magnetic_atom": -13.9}, {"order": "parallel spins", "energy_meV_per_magnetic_atom": 0}]}, "structure": {"cell": {"a": 4.244, "b": 14.241, "c": 11.226}, "sites": [["K", "4c", 0, 0.2542, 0.25], ["Mn", "4c", 0, 0.5354, 0.25], ["Pu", "4a", 0, 0, 0], ["Se", "4c", 0, 0.9341, 0.25], ["Se", "8f", 0, 0.3689, 0.5658]], "relaxed_in": "r²SCAN+rVV10", "starting_structure": "a calculated one from the Alexandria database"}, "ground_state": {"method": "r²SCAN+rVV10", "program": "dft", "energy_above_hull_meV_per_atom": 20}, "notes_on_the_results": {"notes": ["By their coarse meshes of k-points, the list's energies can be several meV off.", "Spins are opposed in half of the Mn–Pu pairs at 3.55 Å and in all of the Mn–Mn pairs at 4.24 Å. The pairs that Se bridges at over 140° are Pu–Se–Pu at 5.61 Å (143°), all parallel.", "This is the lowest state found from 11 collinear starts. The list's distances and energies, per Mn or Pu atom, are from rougher runs with fewer k-points, on the structure relaxed from parallel spins. With the two compared states relaxed and with the full k-points, this state lies 33 meV per Mn or Pu atom below parallel spins. The list leaves out further states, from −17.2 up.", "The ground state's band edges weren't searched for again with spin–orbit coupling, so its gap with that may be too wide."]}}